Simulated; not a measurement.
{"formula": "Ca2LaBiO6", "space_group": "P2_1/c", "property": "spin–orbit splittings at the band edges", "method": {"name": "r²SCAN with spin–orbit coupling", "program": "dft", "known_error": "In our tests on 11 semiconductors with no atom heavier than tellurium, r²SCAN's split-off energies were typically 5% under the measured ones (in Carrier and Wei, arXiv:cond-mat/0403409), while its gaps are usually too narrow, and its spin splittings have had only one test against measurement (Sakano et al., arXiv:1205.3005)."}, "notes": ["The bands, and so the gap, were made self-consistent with spin–orbit coupling, with no atom moved.", "The crystal has an inversion, which with time reversal keeps every level twofold, so no band's spins are split.", "Coordinates of k are in the reciprocal axes of the conventional cell.", "The remaining notes are on the crystal's structure and ground state.", "The gap in r²SCAN is typically 20 to 30% too narrow, by our tests."], "structure": {"cell": {"a": 5.772, "b": 6.085, "c": 10.249, "beta": 124.9}, "sites": [["Ca", "4e", 0.2434, 0.0477, 0.7332], ["La", "2a", 0, 0, 0], ["Bi", "2d", 0.5, 0, 0.5], ["O", "4e", 0.1407, 0.0856, 0.2713], ["O", "4e", 0.2406, 0.6715, 0.0457], ["O", "4e", 0.4194, 0.2157, 0.09]], "relaxed_in": "r²SCAN", "starting_structure": "a guess, made by putting other elements into a known structure and scaling its cell"}, "values": {"r²SCAN_gap_without_the_coupling_eV": 2.54, "r²SCAN_gap_with_the_coupling_eV": 2.57, "valence_top_at": "zone-boundary point k = (0.5, 0, −1)", "conduction_bottom_at": "Γ", "valence_spin_splitting_meV": 0, "valence_spin_splitting_coefficient_α_eV_Å": 0, "conduction_spin_splitting_meV": 0, "conduction_spin_splitting_coefficient_α_eV_Å": 0}, "ground_state": {"method": "r²SCAN", "program": "dft", "energy_above_hull_meV_per_atom": 53, "magnetic_order": "none"}, "notes_on_the_results": {"notes": ["Without the coupling, neither edge is a threefold level that lies clear of the other bands, so no split-off energy is given.", "The remaining notes are on the crystal's structure and ground state.", "The crystal lies 53 meV per atom above another structure of this formula, one from our own calculations in space group P2_1."]}, "run_times": {"this_property": ["r²SCAN+SOC single point with band energies (20 atoms, 36 k-points, with a search for the band edges over many further k-points): 20 s on 16 vCPUs (AMD EPYC)."]}}